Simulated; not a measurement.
{"formula": "Mg8Pd2Al", "space_group": "C2/m", "property": "electric field gradients and quadrupole couplings", "method": {"name": "r²SCAN", "program": "our DFT code", "known_error": "In our tests on 74 crystals, 83 quadrupole couplings of various elements lay typically 10% from the measured ones, and within 25% four times in five, though small ones can be far off."}, "notes": ["The gradients are for atoms at rest. Vzz is the tensor's principal value of largest size. A coupling is the size of eQVzz/h, for the isotope's tabulated quadrupole moment Q (Stone, IAEA, INDC(NDS)-0833, 2021). A site's number counts its element's sites in the structure's order.", "The gradient at Pd is what is left of large parts that cancel. In our repeats of gradients over 0.3 × 10²¹ V/m² that passed our other checks, our DFT code's and VASP's sizes differed by over a quarter at 3 of 36 sites of Pd and 12 of 55 of Pt."], "caution": "Some of these results are doubtful; see the notes after them.", "structure": {"cell": {"a": 8.076, "b": 11.882, "c": 4.878, "beta": 104.33}, "sites": [["Mg", "4g", 0, 0.2451, 0], ["Mg", "4i", 0.3749, 0, 0.1823], ["Mg", "8j", 0.1917, 0.1298, 0.5793], ["Pd", "4h", 0, 0.3204, 0.5], ["Al", "2a", 0, 0, 0]], "relaxed_in": "r²SCAN", "starting_structure": "a calculated one from the Alexandria database"}, "values": {"sites": {"Mg1": {"Vzz_1e21_V_per_m2": 2.42, "asymmetry": 0.95, "isotope": "25Mg", "quadrupole_coupling_size_MHz": 11.6, "highest_NQR_line_MHz": 3.11}, "Mg2": {"Vzz_1e21_V_per_m2": 0.89, "asymmetry": 0.23, "isotope": "25Mg", "quadrupole_coupling_size_MHz": 4.29, "highest_NQR_line_MHz": 1.27}, "Mg3": {"Vzz_1e21_V_per_m2": 1.16, "asymmetry": 0.91, "isotope": "25Mg", "quadrupole_coupling_size_MHz": 5.59, "highest_NQR_line_MHz": 1.5}, "Pd": {"Vzz_1e21_V_per_m2": -1.2, "asymmetry": 0.33, "isotope": "105Pd", "quadrupole_coupling_size_MHz": 19.1, "highest_NQR_line_MHz": 5.61}, "Al": {"Vzz_1e21_V_per_m2": 0.97, "asymmetry": 0.0, "Vzz_axis": "at 90° to its shortest bond (to Mg)", "isotope": "27Al", "quadrupole_coupling_size_MHz": 3.44, "highest_NQR_line_MHz": 1.03}}}, "ground_state": {"method": "r²SCAN", "program": "our DFT code", "energy_above_hull_meV_per_atom": 120, "magnetic_order": "none"}, "notes_on_the_results": {"notes": ["By Löwdin's projections, Al's p orbital along the axis of Vzz holds 1.23 electrons, and the two across it 1.24 each on average. These counts move charge from anions to cations, so they compare only between sites with like neighbours, and to about 0.03 electron. In our tests an imbalance of under 0.2 electron followed the gradient poorly.", "At Mg1, Mg2, Mg3 and Pd, a coarser mesh of k-points may change the gradient by up to a quarter, or by 0.04 × 10²¹ V/m² where it is small.", "Where the asymmetry is near 1, Vzz's sign and axis say little."]}, "run_times": {"this_property": ["Our DFT code, r²SCAN single point with electric field gradients, 2 runs (11 atoms): 13 s (441 k-points) and 19 s (896 k-points) on 16 vCPUs (Intel Xeon).", "Our DFT code, r²SCAN single point (11 atoms, 441 k-points): 18 s on 16 vCPUs (Intel Xeon).", "Together these used 13 vCPU-minutes."]}}